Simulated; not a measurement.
{"formula": "CaV2O6", "space_group": "C2/m", "property": "point defect", "of": {"defect": "Ca vacancy"}, "method": {"name": "HSE06 supercell at one k-point, with the atoms held where r²SCAN left them after a search in PBEsol, and corrected for its size", "program": "VASP 6.6.1, with our DFT code for the band gap and the permittivities, and pydefect 0.10.1 for the correction", "known_error": "This sort of defect wasn't checked systematically, but donors' levels deeper than 0.1 eV were 0.3 eV from measured ones on average, and anion vacancies' 0.5 eV."}, "notes": ["Charges from +4 to −2 were calculated, in a supercell of 54 atoms whose images lie 9.5 Å apart. There, at one mean-value k-point, away from Γ, VASP relaxed 40 defect structures with PBEsol, and then, with r²SCAN, the best at each charge that the defect held. A relaxation stops, often at its first step in the second functional, once it is predicted to gain under 4 meV more in the first or 8 meV in the second, and that gain is counted. One that runs out of steps may have up to 50 meV left. The size correction (after Kumagai and Oba) uses a static permittivity of 7.4 to 17.5 by axis.", "Each charge's spin was chosen at a k-point that splits degenerate levels, and in PBEsol unless another came close there, so a higher one may be the true one. Only the nearest neighbours are listed, so longer bonds may be left out.", "The remaining notes are on the crystal's structure and ground state.", "In our tests on thirteen oxides of pentavalent V, the gap in r²SCAN was from 13% narrower than the measured one to 30% wider, and more often wider."], "caution": "Some of these results are doubtful; see the notes after them.", "values": {"stable_charges": null, "transition_levels": null}, "structure": {"cell": {"a": 10.114, "b": 3.636, "c": 7.131, "beta": 103.5}, "sites": [["Ca", "2a", 0, 0, 0], ["V", "4i", 0.2362, 0, 0.6712], ["O", "4i", 0.0902, 0, 0.7284], ["O", "4i", 0.246, 0, 0.3964], ["O", "4i", 0.3601, 0, 0.874]], "relaxed_in": "r²SCAN", "starting_structure": "a calculated one from the Materials Project"}, "ground_state": {"method": "r²SCAN", "program": "our DFT code", "energy_above_hull_meV_per_atom": 0, "magnetic_order": "none"}, "notes_on_the_results": {"notes": ["The defect's levels aren't settled, since at a charge of +2 the whole cell rearranged. Started from the same rearrangement, the perfect supercell gains nothing that matters in PBEsol, so the rearrangement is the defect's own, and reaches too far for this cell. The study goes on without counting those runs of the defect, so none of the numbers below is settled.", "VASP then ran HSE06 on eight of the defect's structures and on the perfect cell, with the atoms held. Those are the states that were stable in r²SCAN or might become so, and the hybrid hasn't tested any other charge. The valence-band top is the perfect cell's highest level, moved by r²SCAN's step from its k-point to the true top, and the gap of 4.5 eV is HSE06's by our DFT code.", "As the Fermi level rises through the gap, the defect's charge goes from +3 to +2, then −2. (+3/+2) lies 0.16 eV above the valence-band top and 4.34 eV below the conduction-band bottom. (+2/−2) lies 1.68 eV above the valence-band top and 2.83 eV below the conduction-band bottom. It takes more than one electron at once (negative U), and there the charge +1 lies 0.34 eV higher, 0 lies 0.35 eV higher and −1 lies 0.47 eV higher.", "Counting from the valence-band top, the study from r²SCAN's energies, in the same gap, has (+3/+2) at 0.22 eV; (+2/−2) at 1.56 eV.", "At a charge of −2, its 6 nearest O (at first 2.34 Å away) move by up to 0.2 Å outwards. At a charge of +2, with two unpaired electrons and 97% of the atoms' spin on two O, one O atom nearby moves 1.3 Å towards the site, and then has 1 O at 1.22 Å, while 2 other O atoms move 0.7 to 1.1 Å. At a charge of +3, with one unpaired electron and 82% of the atoms' spin on two O, one O atom nearby moves 2.2 Å, into the empty site, and then has 2 O at 1.31 to 1.42 Å.", "At a charge of +2, HSE06 leaves a force of 2.2 eV/Å, net of any in the perfect cell, on an atom, so that state might gain up to some tenths of an eV by relaxing.", "At a charge of +4, +2 and 0 at least one starting structure didn't settle, or rearranged the whole cell, and is left out. At a charge of 0 or above, the vacancy's holes can bond the anions around it in many ways. So further starting structures brought those anions together, or moved one towards the empty site. The most promising new structures, if any, were also relaxed in r²SCAN, and count where it finds them clearly lower. A still lower one isn't ruled out. That near the valence-band top, and at so high a charge, (+3/+2) may not lie in the gap at all, given the error of the correction for the cell's size.", "These further numbers aren't settled. Another state at a charge of +2 isn't counted, since the whole cell rearranged. If it is counted, then by HSE06's own states, at +3, +2, +1, 0, −1 and −2, the uncounted state at a charge of +2 misses being stable by 0.81 eV."]}, "run_times": {"this_property": ["Our DFT code, r²SCAN single point (9 atoms, 100 k-points): 4 s on 4 vCPUs (AMD EPYC 9R45).", "Our DFT code, HSE06 single point with band energies (9 atoms, 50 k-points, bands at 4 k-points): 35 s on 16 vCPUs (AMD EPYC).", "Our DFT code, r²SCAN single point with band energies (9 atoms, 162 k-points, bands at 4 k-points): 9 s on 4 vCPUs (AMD EPYC).", "Our DFT code, r²SCAN DFPT Γ-point phonons, permittivity and Born charges with their ground state (9 atoms, 100 k-points, further k-points of its own for the field's response): 62 s on 4 vCPUs (Intel Xeon Platinum 8488C).", "pydefect, finite-size charge corrections, 55 runs: 2 to 5 s each on 4 vCPUs, summing to 2.2 min.", "Its runs, timed or not, include those on the perfect crystal, and the semilocal search for the defect's structures."]}}